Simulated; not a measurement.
{"fragment": "OH", "formula": "HO", "covered_by": "CN*, 7 in the cell, or 6.8 a nm²", "face": "Ir(111)", "about": "Part of a network of reactions for the thermal atomic layer deposition of Ir on itself. The slab was cut from the crystal at rev-vdW-DF2's lattice (a = 3.859 Å), and is 11.1 Å thick, with its lowest 67% of atoms held. In rev-vdW-DF2's tests of this slab with Cl, CO and an adatom, a finer k-mesh than the energies' moved an energy of adsorption by up to 0.02 eV (1.0%), a wider cell (where the site was the same) by 0.05 eV (2.3%), and more held layers by 0.06 eV (2.9%), where the percentages are of those energies' mean size.", "method": "Plane-wave PAW DFT in our DFT code. rev-vdW-DF2 made the structures and vibrations, from starts that learned potentials proposed, and r²SCAN+rVV10, optB88-vdW and RPBE are single points on those structures. optB88-vdW is close kin to rev-vdW-DF2, so their agreement shows little. RPBE has no dispersion, so it binds large fragments too weakly, to the slab and to each other. A star marks what is adsorbed. Energies are electronic, with no zero-point energy unless they say so. PET-MAD ran with D3 dispersion. The slab is Ir96, with its lowest 64 atoms held, in a cell of 1.03 nm² by 27.5 Å, with a dipole correction. Its k-mesh is 2×2 shifted for structures and 3×3 shifted for energies, which are extrapolated from a Gaussian smearing of 0.2 eV. Each energy had a search for lower electronic states. rev-vdW-DF2's also tested for a magnet, and the other methods have spin only where it found one. In a bond or a structure the slab's atoms are marked (s) and the layer's (l), and z is from the slab's highest atom under the layer alone. Atoms count as bonded within 1.22 times the sum of their covalent radii plus 0.1 Å, and hollows of different stacking aren't told apart. Wavenumbers are with the slab held still, so by the reduced mass the stretch of a bond to one of its atoms is too low, by up to about half where that atom is much the lighter. The layer is held still too, so the stretch of a heavy atom's bond to one of its light atoms can be several times too low. The layer's copies are spectators, and whatever the equation names is added to them. Every structure has that same count, which stay whole on the slab but are arranged anew, and its energy is taken against the layer alone, as its own search arranged it, which needn't be the lowest way. What is added can squeeze the spectators into the rest of a small cell, which can cost more than on a wide face at this coverage. Only a metal atom that is added, bare or in a complex, may bond to spectators, and not if one of its ligands is their like. Any other bond to one counts as another species, and so as another step. Whether such a layer would form, or last at a process's temperature, isn't tested here.", "the_layer_alone_in_rev-vdW-DF2": {"copies_by_their_bonds": {"C to 2 Ir; N to 1 Ir": 6, "C to 1 Ir": 1}}, "known_errors": ["Against 9 binding energies of H, O and small molecules on Ru, Rh and Ir, derived from measurements, the mean absolute error was 0.33 eV (29% of the mean size) in rev-vdW-DF2, 0.49 (43%) in r²SCAN+rVV10, 0.33 (29%) in optB88-vdW and 0.29 (25%) in RPBE. In rev-vdW-DF2, all of them were too strong. RPBE's error is mostly that of NH₃ and two alkanes, which it binds too weakly or not at all. In rev-vdW-DF2, 7 differences between them of over 0.2 eV (0.61 on average) were 25% off, and 100% had the right sign. So rev-vdW-DF2 missed our pass mark (0.2 eV and 25%, with differences under 50% off and 85% right in sign). Trends between faces are barely tested. No measured case had a halogen, a precursor or a large ligand, or was on Mo or a compound.", "That check is of clean faces. Among spectators only two values were checked, water's binding among O on Ru and CO's barrier to burning among O on Rh (with 0.44 of a layer, against the measured 0.5), and the mean absolute error was 0.18 eV (20% of the mean size) in rev-vdW-DF2, 0.33 (37%) in r²SCAN+rVV10, 0.18 (21%) in optB88-vdW and 0.27 (30%) in RPBE. These are too few for a pass.", "A lower arrangement may exist. A fragment that is no step's reactant has seldom had such a start.", "Of 161 random states and tops on covered faces, a search twice as long from another seed found one lower by over 0.1 eV for 29 (18%), by 1.12 eV at most, and only a higher one for 25. It found one for 1 of the 2 that had none.", "In 14 random cases with no spin in the narrower cells, VASP's r²SCAN+rVV10 gave the saddles' heights over their two ends within 0.008 eV of this program's on average (1.0% of their mean size), and 0.04 eV at worst."], "search": "The learned potential PET-MAD relaxed 72 starts, and then 32 changes to the lowest. Some were set aside, as it bonded to a spectator (16 starts). Another learned potential relaxed the lowest again. DFT relaxed 5 of the proposed structures.", "reaction": "H2O(g) → OH* + 0.5 H2(g)", "its_energy_eV": {"covered": {"rev-vdW-DF2": 0.4, "r²SCAN+rVV10": 0.43, "optB88-vdW": 0.3, "RPBE": 0.77, "range": "0.47 eV, 99% of their mean size (0.13 eV without RPBE)", "signs": "agree"}, "clean": {"rev-vdW-DF2": 0.2, "r²SCAN+rVV10": 0.1, "optB88-vdW": 0.18, "RPBE": 0.67}}, "rise_from_the_clean_face_eV": {"rev-vdW-DF2": 0.2, "r²SCAN+rVV10": 0.34, "optB88-vdW": 0.12, "RPBE": 0.1, "range": "0.24 eV, 126% of their mean size (0.22 eV without RPBE)", "signs": "agree"}, "in_rev-vdW-DF2": {"bonded": "O to 1 Ir", "bonded_on_the_clean_face": "O to 2 Ir", "bonds_to_the_slab_Å": {"O1–Ir(s)": [1.93]}, "own_bonds_Å": {"O1–H2": 0.99}, "bader_charge_e": -0.29, "bader_charges_e": {"O1": -0.88, "H2": 0.59}, "work_function_eV": {"the_layer_alone": 7.6, "with_it": 7.89}, "wavenumbers_cm-1": "188 208 372 569 967 3353", "to_the_nearest_spectators_Å": ["H2–N(l) 2.13", "O1–C(l) 2.88", "O1–C(l) 3.06"], "structure_Å": "O1 0.00 0.00 1.91; H2 -0.78 -0.31 2.43; Ir(s) -0.21 -0.16 0.01; N(l) -2.81 -0.34 3.10; C(l) 1.16 -2.63 1.93; C(l) 2.29 1.98 1.51"}, "run_times": ["a search for a fragment's layers with the learned potential PET-MAD (132 atoms): 5,350 s on 16 vCPUs (AMD EPYC).", "anneals by molecular dynamics, and relaxations with a learned potential, and not DFT (110 atoms): 112 s on one shared H100.", "relaxations with a learned potential, and not DFT, 2 runs (110 to 112 atoms): 1 to 2 s each on one shared H100.", "rev-vdW-DF2 relaxation of a slab in our DFT code, 10 runs (110 to 112 atoms): 85 to 429 s each on 16 vCPUs (AMD EPYC, Intel Xeon).", "rev-vdW-DF2 single point on a slab in our DFT code, with a search for lower electronic states, 4 runs (110 to 112 atoms): 212 to 2,013 s each on 16 vCPUs (AMD EPYC, Intel Xeon).", "a search for a fragment's poses with the learned potential PET-MAD (98 atoms): 75 s on 16 vCPUs (AMD EPYC).", "a search for a fragment's poses among spectators with the learned potential PET-MAD (112 atoms): 470 s on 16 vCPUs (Intel Xeon).", "r²SCAN+rVV10 single point on a slab in our DFT code, with a search for lower electronic states, 2 runs (110 to 112 atoms): 251 to 839 s each on 16 vCPUs (AMD EPYC, Intel Xeon).", "optB88-vdW single point on a slab in our DFT code, with a search for lower electronic states, 2 runs (110 to 112 atoms): 66 to 197 s each on 16 vCPUs (AMD EPYC, Intel Xeon).", "RPBE single point on a slab in our DFT code, with a search for lower electronic states, 2 runs (110 to 112 atoms): 61 to 107 s each on 16 vCPUs (AMD EPYC).", "rev-vdW-DF2 force constants of an adsorbate by finite differences in our DFT code (112 atoms): 604 s on 16 vCPUs (Intel Xeon)."]}